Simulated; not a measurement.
{"formula": "GaSb", "space_group": "F-43m", "property": "point defect", "of": {"defect": "C on Sb's site"}, "method": {"name": "HSE06 supercell at one k-point, with the atoms relaxed from where r²SCAN+rVV10 left them after a search in PBEsol, and corrected for its size, with r²SCAN+rVV10's changes of energy in a larger supercell of 128 atoms", "program": "VASP 6.6.1, with our DFT code for the band gap and the permittivities, and pydefect 0.10.1 for the correction", "known_error": "Only two deep acceptors' levels were checked, which were 0.06 and 0.13 eV deeper than measured; those tests had no larger supercell and no relaxation in the hybrid."}, "notes": ["Only the nearest neighbours are listed, so longer bonds may be left out.", "A shallow level's depth isn't the hybrid's own, since the model takes its mass and permittivity from the study in r²SCAN.", "The remaining notes are on the crystal's structure and ground state.", "Without spin–orbit coupling, a narrow gap in r²SCAN+rVV10 of a compound of Sb, Te, Hg or Tl can be too wide as well as too narrow.", "With spin–orbit coupling a gap in r²SCAN+rVV10 is usually too narrow, so it needn't be nearer the real one than the gap without."], "caution": "Some of these results are doubtful; see the notes after them.", "structure": {"cell": {"a": 6.104}, "sites": [["Ga", "4a", 0, 0, 0], ["Sb", "4c", 0.25, 0.25, 0.25]], "relaxed_in": "r²SCAN+rVV10", "starting_structure": "a calculated one from the Materials Project"}, "values": {"host_band_gap_eV": 0.87, "stable_charges": [0, -1], "transition_levels": [{"charges": "0/-1", "above_valence_band_eV": 0.02, "below_conduction_band_eV": 0.86, "kind": "shallow acceptor"}]}, "ground_state": {"method": "r²SCAN+rVV10", "program": "our DFT code", "energy_above_hull_meV_per_atom": 0, "magnetic_order": "none"}, "notes_on_the_results": {"notes": ["Charges from +1 to −1 were calculated, in a supercell of 54 atoms whose images lie 12.9 Å apart. There, at one mean-value k-point, away from Γ, VASP relaxed six defect structures with PBEsol, and then, with r²SCAN+rVV10, the best at each charge that the defect held. A relaxation stops, often at its first step in the second functional, once it is predicted to gain under 4 meV more in the first or 8 meV in the second, and that gain is counted. One that runs out of steps may have up to 50 meV left. The size correction (after Kumagai and Oba) uses a static permittivity of 16.2. Across a direct gap of only 0.52 eV that permittivity may be too large, and so the correction too small.", "VASP then relaxed the perfect cell and two of the defect's structures in HSE06, on the same lattice but without dispersion forces. The perfect cell's atoms hardly moved. The valence-band top is the perfect cell's highest level, moved by r²SCAN's step from its k-point to the true top, and the gap of 0.9 eV is HSE06's by our DFT code. These values leave out spin–orbit coupling, which narrows the ground state's gap by 0.22 eV.", "With r²SCAN+rVV10, VASP also relaxed the states that are stable or nearly so in a larger supercell, of 128 atoms whose images lie 17.3 Å apart, and corrected them likewise. That changed their energies by −0.24 eV at −1. HSE06 wasn't run in that cell, and its energies at those charges are given the same changes.", "As the Fermi level rises through the gap, the defect's charge goes from 0 to −1. (0/−1) is shallow: no deeper state of its hole was found, and a hydrogen-like model with a calculated band mass of 0.31 free-electron masses binds it by roughly 0.016 eV. No positive state was found to be stable in the gap.", "Counting from the valence-band top, the study from r²SCAN+rVV10's energies, in the same gap, has (0/−1) shallow, about 0.016 eV from the valence-band top by a hydrogen-like model.", "At a charge of −1, it has 4 Ga at 2.10 Å, where Sb had 4 Ga at 2.64 Å.", "In HSE06 some of the charge is in a band at a charge of 0, so that state is left out.", "The defect's own relaxation in HSE06 gained 0.00 eV at −1.", "These further numbers aren't settled. A state at a charge of 0 isn't counted, since some of the charge is in a band. If it is counted, then by HSE06's own states, at 0 and −1, (0/−1) lies 0.15 eV inside the valence band. The energy of so spread a hole depends on the cell. At its one k-point, the perfect crystal's highest filled level lies 0.14 eV below the valence-band top, and the hole gains up to 0.09 eV by exchange with itself."]}, "run_times": {"this_property": ["Our DFT code, r²SCAN single point, 2 runs (2 atoms): 3 s (6×6×6 k-mesh) and 4 s (9×9×9 k-mesh) on 4 vCPUs (AMD EPYC).", "Our DFT code, r²SCAN single point with band energies, 3 runs (2 atoms, 7×7×7 k-mesh): from 3 s (bands at 9 k-points) to 5 s (bands at 83 k-points) on 4 vCPUs (AMD EPYC), summing to 12 s.", "Our DFT code, HSE06 single point with band energies (2 atoms, 7×7×7 k-mesh, bands at 3 k-points): 19 s on 16 vCPUs (AMD EPYC).", "Our DFT code, r²SCAN DFPT Γ-point phonons, permittivity and Born charges with their ground state (2 atoms, 9×9×9 k-mesh, 9×9×9 k-mesh for the density and further k-points of its own for the field's response): 13 s on 4 vCPUs (AMD EPYC).", "pydefect, finite-size charge corrections, 7 runs: 2 to 3 s each on 4 vCPUs, summing to 16 s.", "Its runs, timed or not, include those on the perfect crystal, and the semilocal search for the defect's structures."]}}